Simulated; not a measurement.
{"material": "amorphous Zr₀.₆La₀.₄O₁.₈ on 4H-SiC", "family": "amorphous insulators on GaN and silicon carbide", "design": {"channel": "4H-SiC", "host": "Zr", "guest": "La", "share": 0.4, "nitrogen": 0}, "what": "one periodic stack of amorphous Zr₀.₆La₀.₄O₁.₈ and 4H-SiC(0001), with two interfaces", "formula": "La12Zr18C120H24O66Si120", "method": "Quenched from the melt with the learned potential PET-MAD, and partly relaxed in r²SCAN with the channel's inner planes held. The barriers use this stack's line-up, HSE06 edges for the channel, and dielectric-dependent PBE0 edges for the vibrating glass. The channel is two mirrored halves, whose backs are capped with hydrogen and face each other across a gap.", "check_against_measurements": {"summary": "Barriers for holes were compared with 18 photoemission values from three groups, mostly of simple oxides on GaN. A change of insulator within one group's values was 0.63 eV off, against 1.03 eV for predicting no change, but among the metal oxides alone it was hardly better than predicting no change. Barriers for electrons failed the same check (1.6 eV off, no better than no change), and oxynitrides, the interface's own dipole and the other properties are unchecked.", "properties": {"barrier for holes": {"bar": "missed, with an error in a change of 0.63 eV, where 0.5 was allowed and predicting no change gives 1.03", "least_change_taken_as_resolved": "0.65 eV"}}, "failed": {"barrier for electrons": "an error in a change of 1.63 eV, against a bar of 0.50 and 1.60 for predicting no change"}}, "known_limit": "Against 12 measured cases on GaN and SiC, ten of this method's conduction edges were within about 0.8 eV, as often high as low. MgO's was about 3 eV too low, and that of an oxide of Al and Ti 1.5 eV too high. So a change in the barrier for electrons between insulators was no better than predicting none.", "caveats": ["By our own rule, a cell is partly crystallised if its cations' strongest Bragg peak is over half a perfect crystal's. Glassy ones have 0.15 to 0.4 of it, and some lie between.", "The hybrid's gaps of these glasses can miss those of real films by about 2 eV either way. Silica's is 9.9 eV against a measured 8.9 (Afanas'ev and Stesmans, 2000), and MgO's barriers on GaN are 2.3 eV for holes and 0.1 for electrons, against a measured 1.2 and 2.8 (Supardan and colleagues, 2019)."], "quench_ps": 13.8, "partly_crystallised": false, "strongest_bragg_peak_of_the_cations": 0.382, "barriers_ev": {"electrons": 0.594, "holes": 1.801}, "r2scan_gap_at_one_k_point_ev": 1.707, "largest_force_left_ev_angstrom": 0.071, "structure_from_learned_potential": {"lattice_angstrom": [[9.228, 5.328, 0.0], [-9.228, 5.328, 0.0], [0.0, 0.0, 44.066]], "sites_fractional": [["Si", 0.993, 0.4946, 0.6242], ["Si", 0.1597, 0.8298, 0.6209], ["Si", 0.9953, 0.996, 0.6227], ["Si", 0.163, 0.3305, 0.6214], ["Si", 0.327, 0.6642, 0.6236], ["Si", 0.3305, 0.162, 0.6204], ["Si", 0.4975, 0.4995, 0.6205], ["Si", 0.6617, 0.8304, 0.6241], ["Si", 0.4944, 0.9948, 0.623], ["Si", 0.6602, 0.328, 0.62], ["Si", 0.8282, 0.663, 0.6223], ["Si", 0.831, 0.1655, 0.6222], ["C", 0.1602, 0.6617, 0.6087], ["C", 0.3294, 0.9949, 0.6074], ["C", 0.1623, 0.1634, 0.6079], ["C", 0.3291, 0.4991, 0.608], ["C", 0.4953, 0.8289, 0.6089], ["C", 0.4955, 0.3314, 0.6064], ["C", 0.6646, 0.6665, 0.6081], ["C", 0.829, 0.9967, 0.6087], ["C", 0.6617, 0.1609, 0.6078], ["C", 0.8303, 0.4975, 0.6082], ["C", 0.9942, 0.8298, 0.6076], ["C", 0.9977, 0.3326, 0.6082], ["Si", 0.1653, 0.6653, 0.5653], ["Si", 0.333, 0.999, 0.5646], ["Si", 0.1655, 0.166, 0.5648], ["Si", 0.3325, 0.5003, 0.5649], ["Si", 0.4993, 0.8325, 0.5655], ["Si", 0.4993, 0.3332, 0.5641], ["Si", 0.6667, 0.6673, 0.565], ["Si", 0.8323, 0.9991, 0.5654], ["Si", 0.6656, 0.165, 0.5649], ["Si", 0.8336, 0.5, 0.565], ["Si", 0.9987, 0.8326, 0.5648], ["Si", 0.9996, 0.3336, 0.565], ["C", 0.1667, 0.5, 0.5506], ["C", 0.3333, 0.8333, 0.5506], ["C", 0.1667, 1.0, 0.5506], ["C", 0.3333, 0.3333, 0.5506], ["C", 0.5, 0.6667, 0.5506], ["C", 0.5, 0.1667, 0.5506], ["C", 0.6667, 0.5, 0.5506], ["C", 0.8333, 0.8333, 0.5506], ["C", 0.6667, 1.0, 0.5506], ["C", 0.8333, 0.3333, 0.5506], ["C", 0.0, 0.6667, 0.5506], ["C", 0.0, 0.1667, 0.5506], ["Si", 0.1667, 0.5, 0.5076], ["Si", 0.3333, 0.8333, 0.5076], ["Si", 0.1667, 1.0, 0.5076], ["Si", 0.3333, 0.3333, 0.5076], ["Si", 0.5, 0.6667, 0.5076], ["Si", 0.5, 0.1667, 0.5076], ["Si", 0.6667, 0.5, 0.5076], ["Si", 0.8333, 0.8333, 0.5076], ["Si", 0.6667, 1.0, 0.5076], ["Si", 0.8333, 0.3333, 0.5076], ["Si", 0.0, 0.6667, 0.5076], ["Si", 0.0, 0.1667, 0.5076], ["C", 0.1667, 0.6667, 0.4933], ["C", 0.3333, 0.0, 0.4933], ["C", 0.1667, 0.1667, 0.4933], ["C", 0.3333, 0.5, 0.4933], ["C", 0.5, 0.8333, 0.4933], ["C", 0.5, 0.3333, 0.4933], ["C", 0.6667, 0.6667, 0.4933], ["C", 0.8333, 0.0, 0.4933], ["C", 0.6667, 0.1667, 0.4933], ["C", 0.8333, 0.5, 0.4933], ["C", 0.0, 0.8333, 0.4933], ["C", 0.0, 0.3333, 0.4933], ["Si", 0.1667, 0.6667, 0.4505], ["Si", 0.3333, 0.0, 0.4505], ["Si", 0.1667, 0.1667, 0.4505], ["Si", 0.3333, 0.5, 0.4505], ["Si", 0.5, 0.8333, 0.4505], ["Si", 0.5, 0.3333, 0.4505], ["Si", 0.6667, 0.6667, 0.4505], ["Si", 0.8333, 0.0, 0.4505], ["Si", 0.6667, 0.1667, 0.4505], ["Si", 0.8333, 0.5, 0.4505], ["Si", 0.0, 0.8333, 0.4505], ["Si", 0.0, 0.3333, 0.4505], ["C", 1.0, 0.5, 0.4363], ["C", 0.1667, 0.8333, 0.4363], ["C", 0.0, 0.0, 0.4363], ["C", 0.1667, 0.3333, 0.4363], ["C", 0.3333, 0.6667, 0.4363], ["C", 0.3333, 0.1667, 0.4363], ["C", 0.5, 0.5, 0.4363], ["C", 0.6667, 0.8333, 0.4363], ["C", 0.5, 1.0, 0.4363], ["C", 0.6667, 0.3333, 0.4363], ["C", 0.8333, 0.6667, 0.4363], ["C", 0.8333, 0.1667, 0.4363], ["Si", 1.0, 0.5, 0.3933], ["Si", 0.1667, 0.8333, 0.3933], ["Si", 0.0, 0.0, 0.3933], ["Si", 0.1667, 0.3333, 0.3933], ["Si", 0.3333, 0.6667, 0.3933], ["Si", 0.3333, 0.1667, 0.3933], ["Si", 0.5, 0.5, 0.3933], ["Si", 0.6667, 0.8333, 0.3933], ["Si", 0.5, 1.0, 0.3933], ["Si", 0.6667, 0.3333, 0.3933], ["Si", 0.8333, 0.6667, 0.3933], ["Si", 0.8333, 0.1667, 0.3933], ["C", 0.1667, 0.6667, 0.379], ["C", 0.3333, 0.0, 0.379], ["C", 0.1667, 0.1667, 0.379], ["C", 0.3333, 0.5, 0.379], ["C", 0.5, 0.8333, 0.379], ["C", 0.5, 0.3333, 0.379], ["C", 0.6667, 0.6667, 0.379], ["C", 0.8333, 0.0, 0.379], ["C", 0.6667, 0.1667, 0.379], ["C", 0.8333, 0.5, 0.379], ["C", 0.0, 0.8333, 0.379], ["C", 0.0, 0.3333, 0.379], ["H", 0.1667, 0.6667, 0.3547], ["H", 0.3333, 0.0, 0.3547], ["H", 0.1667, 0.1667, 0.3547], ["H", 0.3333, 0.5, 0.3547], ["H", 0.5, 0.8333, 0.3547], ["H", 0.5, 0.3333, 0.3547], ["H", 0.6667, 0.6667, 0.3547], ["H", 0.8333, 0.0, 0.3547], ["H", 0.6667, 0.1667, 0.3547], ["H", 0.8333, 0.5, 0.3547], ["H", 0.0, 0.8333, 0.3547], ["H", 0.0, 0.3333, 0.3547], ["Si", 0.9981, 0.5013, 0.999], ["Si", 0.164, 0.8363, 0.0005], ["Si", 0.0003, 0.002, 0.0001], ["Si", 0.1683, 0.3353, 0.0008], ["Si", 0.334, 0.6691, 0.9981], ["Si", 0.3333, 0.1646, 0.0011], ["Si", 0.5022, 0.5032, 0.0004], ["Si", 0.6655, 0.836, 0.9986], ["Si", 0.5004, 0.0017, 0.9977], ["Si", 0.6678, 0.3368, 0.0015], ["Si", 0.8353, 0.6733, 0.0003], ["Si", 0.8381, 0.1721, 0.9974], ["C", 0.1668, 0.668, 0.0133], ["C", 0.3352, 0.0005, 0.0145], ["C", 0.1676, 0.1681, 0.0148], ["C", 0.3352, 0.5035, 0.014], ["C", 0.4994, 0.8354, 0.0134], ["C", 0.4993, 0.3351, 0.0145], ["C", 0.6662, 0.6699, 0.0142], ["C", 0.8326, 0.0027, 0.0131], ["C", 0.6684, 0.1681, 0.0129], ["C", 0.8342, 0.5041, 0.0146], ["C", 1.0, 0.837, 0.0154], ["C", 0.0014, 0.3357, 0.014], ["Si", 0.1669, 0.6667, 0.0565], ["Si", 0.3339, 0.9998, 0.057], ["Si", 0.1665, 0.1666, 0.0573], ["Si", 0.3338, 0.5012, 0.057], ["Si", 0.4996, 0.8337, 0.0564], ["Si", 0.5003, 0.3337, 0.0574], ["Si", 0.6665, 0.6676, 0.057], ["Si", 0.8328, 0.0005, 0.0564], ["Si", 0.667, 0.1668, 0.0564], ["Si", 0.8333, 0.5003, 0.0572], ["Si", 0.9999, 0.834, 0.0574], ["Si", 1.0, 0.3335, 0.0568], ["C", 0.1667, 0.5, 0.0713], ["C", 0.3333, 0.8333, 0.0713], ["C", 0.1667, 1.0, 0.0713], ["C", 0.3333, 0.3333, 0.0713], ["C", 0.5, 0.6667, 0.0713], ["C", 0.5, 0.1667, 0.0713], ["C", 0.6667, 0.5, 0.0713], ["C", 0.8333, 0.8333, 0.0713], ["C", 0.6667, 1.0, 0.0713], ["C", 0.8333, 0.3333, 0.0713], ["C", 0.0, 0.6667, 0.0713], ["C", 0.0, 0.1667, 0.0713], ["Si", 0.1667, 0.5, 0.1143], ["Si", 0.3333, 0.8333, 0.1143], ["Si", 0.1667, 1.0, 0.1143], ["Si", 0.3333, 0.3333, 0.1143], ["Si", 0.5, 0.6667, 0.1143], ["Si", 0.5, 0.1667, 0.1143], ["Si", 0.6667, 0.5, 0.1143], ["Si", 0.8333, 0.8333, 0.1143], ["Si", 0.6667, 1.0, 0.1143], ["Si", 0.8333, 0.3333, 0.1143], ["Si", 0.0, 0.6667, 0.1143], ["Si", 0.0, 0.1667, 0.1143], ["C", 0.1667, 0.6667, 0.1286], ["C", 0.3333, 0.0, 0.1286], ["C", 0.1667, 0.1667, 0.1286], ["C", 0.3333, 0.5, 0.1286], ["C", 0.5, 0.8333, 0.1286], ["C", 0.5, 0.3333, 0.1286], ["C", 0.6667, 0.6667, 0.1286], ["C", 0.8333, 0.0, 0.1286], ["C", 0.6667, 0.1667, 0.1286], ["C", 0.8333, 0.5, 0.1286], ["C", 0.0, 0.8333, 0.1286], ["C", 0.0, 0.3333, 0.1286], ["Si", 0.1667, 0.6667, 0.1714], ["Si", 0.3333, 0.0, 0.1714], ["Si", 0.1667, 0.1667, 0.1714], ["Si", 0.3333, 0.5, 0.1714], ["Si", 0.5, 0.8333, 0.1714], ["Si", 0.5, 0.3333, 0.1714], ["Si", 0.6667, 0.6667, 0.1714], ["Si", 0.8333, 0.0, 0.1714], ["Si", 0.6667, 0.1667, 0.1714], ["Si", 0.8333, 0.5, 0.1714], ["Si", 0.0, 0.8333, 0.1714], ["Si", 0.0, 0.3333, 0.1714], ["C", 1.0, 0.5, 0.1856], ["C", 0.1667, 0.8333, 0.1856], ["C", 0.0, 0.0, 0.1856], ["C", 0.1667, 0.3333, 0.1856], ["C", 0.3333, 0.6667, 0.1856], ["C", 0.3333, 0.1667, 0.1856], ["C", 0.5, 0.5, 0.1856], ["C", 0.6667, 0.8333, 0.1856], ["C", 0.5, 1.0, 0.1856], ["C", 0.6667, 0.3333, 0.1856], ["C", 0.8333, 0.6667, 0.1856], ["C", 0.8333, 0.1667, 0.1856], ["Si", 1.0, 0.5, 0.2286], ["Si", 0.1667, 0.8333, 0.2286], ["Si", 0.0, 0.0, 0.2286], ["Si", 0.1667, 0.3333, 0.2286], ["Si", 0.3333, 0.6667, 0.2286], ["Si", 0.3333, 0.1667, 0.2286], ["Si", 0.5, 0.5, 0.2286], ["Si", 0.6667, 0.8333, 0.2286], ["Si", 0.5, 1.0, 0.2286], ["Si", 0.6667, 0.3333, 0.2286], ["Si", 0.8333, 0.6667, 0.2286], ["Si", 0.8333, 0.1667, 0.2286], ["C", 0.1667, 0.6667, 0.2429], ["C", 0.3333, 0.0, 0.2429], ["C", 0.1667, 0.1667, 0.2429], ["C", 0.3333, 0.5, 0.2429], ["C", 0.5, 0.8333, 0.2429], ["C", 0.5, 0.3333, 0.2429], ["C", 0.6667, 0.6667, 0.2429], ["C", 0.8333, 0.0, 0.2429], ["C", 0.6667, 0.1667, 0.2429], ["C", 0.8333, 0.5, 0.2429], ["C", 0.0, 0.8333, 0.2429], ["C", 0.0, 0.3333, 0.2429], ["H", 0.1667, 0.6667, 0.2671], ["H", 0.3333, 0.0, 0.2671], ["H", 0.1667, 0.1667, 0.2671], ["H", 0.3333, 0.5, 0.2671], ["H", 0.5, 0.8333, 0.2671], ["H", 0.5, 0.3333, 0.2671], ["H", 0.6667, 0.6667, 0.2671], ["H", 0.8333, 0.0, 0.2671], ["H", 0.6667, 0.1667, 0.2671], ["H", 0.8333, 0.5, 0.2671], ["H", 0.0, 0.8333, 0.2671], ["H", 0.0, 0.3333, 0.2671], ["O", 0.9394, 0.7602, 0.7693], ["O", 0.2405, 0.7381, 0.8582], ["O", 0.1517, 0.8291, 0.6586], ["Zr", 0.5157, 0.6038, 0.797], ["O", 0.9837, 0.4828, 0.6625], ["O", 0.1868, 0.6452, 0.715], ["O", 0.4449, 0.0202, 0.8216], ["Zr", 0.305, 0.8311, 0.6885], ["O", 0.3344, 0.1637, 0.6572], ["O", 0.9843, 0.494, 0.9626], ["O", 0.5113, 0.5645, 0.8453], ["O", 0.7498, 0.0424, 0.753], ["O", 0.2369, 0.756, 0.7771], ["La", 0.8194, 0.5731, 0.8072], ["O", 0.9948, 0.0559, 0.7774], ["O", 0.9087, 0.6311, 0.7127], ["O", 0.3378, 0.1694, 0.9641], ["O", 0.4948, 0.5022, 0.6576], ["O", 0.9599, 0.5052, 0.8414], ["O", 0.667, 0.3015, 0.8408], ["O", 0.0158, 0.3192, 0.7284], ["O", 0.8483, 0.1824, 0.9605], ["O", 0.1719, 0.3352, 0.6596], ["O", 0.5724, 0.4182, 0.707], ["La", 0.2991, 0.8431, 0.9289], ["Zr", 0.1323, 0.4576, 0.6947], ["O", 0.8357, 0.6809, 0.9642], ["O", 0.3884, 0.2498, 0.8461], ["O", 0.8385, 0.1735, 0.6588], ["O", 0.6532, 0.8291, 0.9614], ["O", 0.9161, 0.2502, 0.8872], ["Zr", 0.0386, 0.6909, 0.8713], ["La", 0.4746, 0.1764, 0.7298], ["O", 0.1643, 0.8801, 0.7156], ["O", 0.1723, 0.1915, 0.9077], ["O", 0.8276, 0.6601, 0.6603], ["Zr", 0.3492, 0.4041, 0.8673], ["Zr", 0.4576, 0.8923, 0.853], ["O", 0.6845, 0.0392, 0.855], ["Zr", 0.527, 0.2207, 0.8782], ["O", 0.9943, 0.9827, 0.6598], ["O", 0.6279, 0.2056, 0.775], ["O", 0.1856, 0.41, 0.8521], ["O", 0.8834, 0.7139, 0.8518], ["La", 0.1852, 0.2525, 0.7593], ["O", 0.3472, 0.1616, 0.7738], ["O", 0.575, 0.447, 0.7933], ["O", 0.161, 0.8478, 0.9643], ["La", 0.0659, 0.4054, 0.923], ["O", 0.5183, 0.8097, 0.8975], ["O", 0.4662, 0.7624, 0.8178], ["O", 0.3372, 0.4919, 0.9108], ["O", 0.0052, 0.0073, 0.9635], ["Zr", 0.4867, 0.2259, 0.8071], ["O", 0.5006, 0.4985, 0.9625], ["Zr", 0.0715, 0.6998, 0.7484], ["O", 0.9826, 0.5653, 0.906], ["O", 0.7363, 0.7622, 0.8055], ["La", 0.7192, 0.0331, 0.6962], ["O", 0.3113, 0.6653, 0.6615], ["O", 0.1799, 0.3378, 0.9637], ["O", 0.9505, 0.4993, 0.7698], ["O", 0.8345, 0.8568, 0.7167], ["O", 0.3399, 0.6696, 0.9605], ["La", 0.7095, 0.0638, 0.9183], ["La", 0.7222, 0.7954, 0.8617], ["Zr", 0.8307, 0.8786, 0.7654], ["O", 0.4821, 0.9802, 0.6605], ["La", 0.4923, 0.909, 0.7743], ["Zr", 0.3302, 0.3145, 0.9373], ["Zr", 0.7749, 0.4457, 0.6904], ["La", 0.7566, 0.5002, 0.9314], ["O", 0.1085, 0.87, 0.8999], ["O", 0.3199, 0.4729, 0.7098], ["O", 0.4764, 0.3438, 0.9039], ["Zr", 0.0314, 0.9861, 0.92], ["O", 0.5783, 0.7294, 0.7567], ["O", 0.742, 0.2796, 0.7175], ["O", 0.6569, 0.3264, 0.6565], ["O", 0.5001, 0.9991, 0.9606], ["O", 0.6655, 0.6469, 0.9069], ["La", 0.1707, 0.5539, 0.8137], ["Zr", 0.8395, 0.2617, 0.8473], ["O", 0.306, 0.4709, 0.7872], ["O", 0.6914, 0.2748, 0.9055], ["Zr", 0.983, 0.8326, 0.6896], ["O", 0.4374, 0.0138, 0.8892], ["Zr", 0.5248, 0.6749, 0.9299], ["O", 0.6551, 0.8271, 0.6617], ["O", 0.9142, 0.2679, 0.8045], ["La", 0.5858, 0.6517, 0.7032], ["O", 0.4648, 0.9428, 0.7203], ["Zr", 0.3418, 0.3227, 0.6823], ["O", 0.8567, 0.9565, 0.9009], ["O", 0.2721, 0.1921, 0.7172], ["Zr", 0.84, 0.265, 0.7615]]}, "structure_after_r2scan": {"lattice_angstrom": [[9.228, 5.328, 0.0], [-9.228, 5.328, 0.0], [0.0, 0.0, 44.066]], "sites_fractional": [["Si", 0.9967, 0.496, 0.6236], ["Si", 0.1632, 0.8312, 0.6206], ["Si", 0.998, 0.9973, 0.6226], ["Si", 0.1664, 0.3315, 0.6214], ["Si", 0.33, 0.6656, 0.6231], ["Si", 0.3328, 0.1632, 0.6201], ["Si", 0.501, 0.5014, 0.6202], ["Si", 0.6643, 0.832, 0.624], ["Si", 0.4972, 0.9966, 0.6224], ["Si", 0.663, 0.3296, 0.6203], ["Si", 0.8312, 0.6646, 0.6223], ["Si", 0.8336, 0.1669, 0.622], ["C", 0.1631, 0.6633, 0.6084], ["C", 0.3317, 0.9966, 0.6071], ["C", 0.1645, 0.1643, 0.6078], ["C", 0.3319, 0.5002, 0.6079], ["C", 0.4981, 0.8303, 0.6086], ["C", 0.4983, 0.3327, 0.6065], ["C", 0.6675, 0.6681, 0.608], ["C", 0.8315, 0.9981, 0.6086], ["C", 0.6644, 0.163, 0.6077], ["C", 0.8327, 0.4986, 0.6082], ["C", 0.9971, 0.831, 0.6076], ["C", 0.0007, 0.3334, 0.6081], ["Si", 0.1657, 0.6655, 0.5652], ["Si", 0.3333, 0.9992, 0.5645], ["Si", 0.1657, 0.1661, 0.5648], ["Si", 0.3329, 0.5004, 0.5649], ["Si", 0.4998, 0.8326, 0.5654], ["Si", 0.4997, 0.3333, 0.5643], ["Si", 0.6673, 0.6675, 0.565], ["Si", 0.8326, 0.9992, 0.5654], ["Si", 0.666, 0.1653, 0.5649], ["Si", 0.8339, 0.5002, 0.565], ["Si", 0.9991, 0.8328, 0.5648], ["Si", 0.0003, 0.3337, 0.565], ["C", 0.1667, 0.5, 0.5506], ["C", 0.3333, 0.8333, 0.5506], ["C", 0.1667, 1.0, 0.5506], ["C", 0.3333, 0.3333, 0.5506], ["C", 0.5, 0.6667, 0.5506], ["C", 0.5, 0.1667, 0.5506], ["C", 0.6667, 0.5, 0.5506], ["C", 0.8333, 0.8333, 0.5506], ["C", 0.6667, 1.0, 0.5506], ["C", 0.8333, 0.3333, 0.5506], ["C", 0.0, 0.6667, 0.5506], ["C", 0.0, 0.1667, 0.5506], ["Si", 0.1667, 0.5, 0.5076], ["Si", 0.3333, 0.8333, 0.5076], ["Si", 0.1667, 1.0, 0.5076], ["Si", 0.3333, 0.3333, 0.5076], ["Si", 0.5, 0.6667, 0.5076], ["Si", 0.5, 0.1667, 0.5076], ["Si", 0.6667, 0.5, 0.5076], ["Si", 0.8333, 0.8333, 0.5076], ["Si", 0.6667, 1.0, 0.5076], ["Si", 0.8333, 0.3333, 0.5076], ["Si", 0.0, 0.6667, 0.5076], ["Si", 0.0, 0.1667, 0.5076], ["C", 0.1667, 0.6667, 0.4933], ["C", 0.3333, 0.0, 0.4933], ["C", 0.1667, 0.1667, 0.4933], ["C", 0.3333, 0.5, 0.4933], ["C", 0.5, 0.8333, 0.4933], ["C", 0.5, 0.3333, 0.4933], ["C", 0.6667, 0.6667, 0.4933], ["C", 0.8333, 0.0, 0.4933], ["C", 0.6667, 0.1667, 0.4933], ["C", 0.8333, 0.5, 0.4933], ["C", 0.0, 0.8333, 0.4933], ["C", 0.0, 0.3333, 0.4933], ["Si", 0.1667, 0.6667, 0.4505], ["Si", 0.3333, 0.0, 0.4505], ["Si", 0.1667, 0.1667, 0.4505], ["Si", 0.3333, 0.5, 0.4505], ["Si", 0.5, 0.8333, 0.4505], ["Si", 0.5, 0.3333, 0.4505], ["Si", 0.6667, 0.6667, 0.4505], ["Si", 0.8333, 0.0, 0.4505], ["Si", 0.6667, 0.1667, 0.4505], ["Si", 0.8333, 0.5, 0.4505], ["Si", 0.0, 0.8333, 0.4505], ["Si", 0.0, 0.3333, 0.4505], ["C", 1.0, 0.5, 0.4363], ["C", 0.1667, 0.8333, 0.4363], ["C", 0.0, 0.0, 0.4363], ["C", 0.1667, 0.3333, 0.4363], ["C", 0.3333, 0.6667, 0.4363], ["C", 0.3333, 0.1667, 0.4363], ["C", 0.5, 0.5, 0.4363], ["C", 0.6667, 0.8333, 0.4363], ["C", 0.5, 1.0, 0.4363], ["C", 0.6667, 0.3333, 0.4363], ["C", 0.8333, 0.6667, 0.4363], ["C", 0.8333, 0.1667, 0.4363], ["Si", 1.0, 0.5, 0.3933], ["Si", 0.1667, 0.8333, 0.3933], ["Si", 0.0, 0.0, 0.3933], ["Si", 0.1667, 0.3333, 0.3933], ["Si", 0.3333, 0.6667, 0.3933], ["Si", 0.3333, 0.1667, 0.3933], ["Si", 0.5, 0.5, 0.3933], ["Si", 0.6667, 0.8333, 0.3933], ["Si", 0.5, 1.0, 0.3933], ["Si", 0.6667, 0.3333, 0.3933], ["Si", 0.8333, 0.6667, 0.3933], ["Si", 0.8333, 0.1667, 0.3933], ["C", 0.1667, 0.6667, 0.379], ["C", 0.3333, 0.0, 0.379], ["C", 0.1667, 0.1667, 0.379], ["C", 0.3333, 0.5, 0.379], ["C", 0.5, 0.8333, 0.379], ["C", 0.5, 0.3333, 0.379], ["C", 0.6667, 0.6667, 0.379], ["C", 0.8333, 0.0, 0.379], ["C", 0.6667, 0.1667, 0.379], ["C", 0.8333, 0.5, 0.379], ["C", 0.0, 0.8333, 0.379], ["C", 0.0, 0.3333, 0.379], ["H", 0.1667, 0.6667, 0.3547], ["H", 0.3333, 0.0, 0.3547], ["H", 0.1667, 0.1667, 0.3547], ["H", 0.3333, 0.5, 0.3547], ["H", 0.5, 0.8333, 0.3547], ["H", 0.5, 0.3333, 0.3547], ["H", 0.6667, 0.6667, 0.3547], ["H", 0.8333, 0.0, 0.3547], ["H", 0.6667, 0.1667, 0.3547], ["H", 0.8333, 0.5, 0.3547], ["H", 0.0, 0.8333, 0.3547], ["H", 0.0, 0.3333, 0.3547], ["Si", 0.9985, 0.499, 0.9986], ["Si", 0.1644, 0.8347, 0.9997], ["Si", 0.0014, 0.0009, 0.0], ["Si", 0.1709, 0.3346, 0.0009], ["Si", 0.3348, 0.6683, 0.9979], ["Si", 0.3327, 0.1622, 0.0008], ["Si", 0.5034, 0.5051, 0.0006], ["Si", 0.6669, 0.8361, 0.9987], ["Si", 0.4998, 0.9992, 0.9976], ["Si", 0.6682, 0.3341, 0.0082], ["Si", 0.8344, 0.6723, 0.0006], ["Si", 0.8414, 0.1708, 0.9976], ["C", 0.1664, 0.6665, 0.0128], ["C", 0.3353, 0.9992, 0.0142], ["C", 0.1687, 0.167, 0.0147], ["C", 0.3362, 0.5031, 0.0142], ["C", 0.5003, 0.8347, 0.0134], ["C", 0.5002, 0.3344, 0.0142], ["C", 0.6673, 0.67, 0.0144], ["C", 0.8339, 0.0018, 0.0133], ["C", 0.6694, 0.1665, 0.0127], ["C", 0.8343, 0.5026, 0.0146], ["C", 0.0005, 0.8352, 0.015], ["C", 0.0032, 0.3354, 0.0138], ["Si", 0.1671, 0.6663, 0.0561], ["Si", 0.3332, 0.9989, 0.0568], ["Si", 0.1664, 0.166, 0.0572], ["Si", 0.3339, 0.5016, 0.0569], ["Si", 0.4993, 0.8331, 0.0563], ["Si", 0.4994, 0.3336, 0.058], ["Si", 0.6665, 0.6681, 0.057], ["Si", 0.8334, 0.0003, 0.0564], ["Si", 0.6671, 0.1655, 0.0572], ["Si", 0.8342, 0.501, 0.0579], ["Si", 0.0, 0.834, 0.0572], ["Si", 0.0009, 0.3335, 0.0566], ["C", 0.1667, 0.5, 0.0713], ["C", 0.3333, 0.8333, 0.0713], ["C", 0.1667, 1.0, 0.0713], ["C", 0.3333, 0.3333, 0.0713], ["C", 0.5, 0.6667, 0.0713], ["C", 0.5, 0.1667, 0.0713], ["C", 0.6667, 0.5, 0.0713], ["C", 0.8333, 0.8333, 0.0713], ["C", 0.6667, 1.0, 0.0713], ["C", 0.8333, 0.3333, 0.0713], ["C", 0.0, 0.6667, 0.0713], ["C", 0.0, 0.1667, 0.0713], ["Si", 0.1667, 0.5, 0.1143], ["Si", 0.3333, 0.8333, 0.1143], ["Si", 0.1667, 1.0, 0.1143], ["Si", 0.3333, 0.3333, 0.1143], ["Si", 0.5, 0.6667, 0.1143], ["Si", 0.5, 0.1667, 0.1143], ["Si", 0.6667, 0.5, 0.1143], ["Si", 0.8333, 0.8333, 0.1143], ["Si", 0.6667, 1.0, 0.1143], ["Si", 0.8333, 0.3333, 0.1143], ["Si", 0.0, 0.6667, 0.1143], ["Si", 0.0, 0.1667, 0.1143], ["C", 0.1667, 0.6667, 0.1286], ["C", 0.3333, 0.0, 0.1286], ["C", 0.1667, 0.1667, 0.1286], ["C", 0.3333, 0.5, 0.1286], ["C", 0.5, 0.8333, 0.1286], ["C", 0.5, 0.3333, 0.1286], ["C", 0.6667, 0.6667, 0.1286], ["C", 0.8333, 0.0, 0.1286], ["C", 0.6667, 0.1667, 0.1286], ["C", 0.8333, 0.5, 0.1286], ["C", 0.0, 0.8333, 0.1286], ["C", 0.0, 0.3333, 0.1286], ["Si", 0.1667, 0.6667, 0.1714], ["Si", 0.3333, 0.0, 0.1714], ["Si", 0.1667, 0.1667, 0.1714], ["Si", 0.3333, 0.5, 0.1714], ["Si", 0.5, 0.8333, 0.1714], ["Si", 0.5, 0.3333, 0.1714], ["Si", 0.6667, 0.6667, 0.1714], ["Si", 0.8333, 0.0, 0.1714], ["Si", 0.6667, 0.1667, 0.1714], ["Si", 0.8333, 0.5, 0.1714], ["Si", 0.0, 0.8333, 0.1714], ["Si", 0.0, 0.3333, 0.1714], ["C", 1.0, 0.5, 0.1856], ["C", 0.1667, 0.8333, 0.1856], ["C", 0.0, 0.0, 0.1856], ["C", 0.1667, 0.3333, 0.1856], ["C", 0.3333, 0.6667, 0.1856], ["C", 0.3333, 0.1667, 0.1856], ["C", 0.5, 0.5, 0.1856], ["C", 0.6667, 0.8333, 0.1856], ["C", 0.5, 1.0, 0.1856], ["C", 0.6667, 0.3333, 0.1856], ["C", 0.8333, 0.6667, 0.1856], ["C", 0.8333, 0.1667, 0.1856], ["Si", 1.0, 0.5, 0.2286], ["Si", 0.1667, 0.8333, 0.2286], ["Si", 0.0, 0.0, 0.2286], ["Si", 0.1667, 0.3333, 0.2286], ["Si", 0.3333, 0.6667, 0.2286], ["Si", 0.3333, 0.1667, 0.2286], ["Si", 0.5, 0.5, 0.2286], ["Si", 0.6667, 0.8333, 0.2286], ["Si", 0.5, 1.0, 0.2286], ["Si", 0.6667, 0.3333, 0.2286], ["Si", 0.8333, 0.6667, 0.2286], ["Si", 0.8333, 0.1667, 0.2286], ["C", 0.1667, 0.6667, 0.2429], ["C", 0.3333, 0.0, 0.2429], ["C", 0.1667, 0.1667, 0.2429], ["C", 0.3333, 0.5, 0.2429], ["C", 0.5, 0.8333, 0.2429], ["C", 0.5, 0.3333, 0.2429], ["C", 0.6667, 0.6667, 0.2429], ["C", 0.8333, 0.0, 0.2429], ["C", 0.6667, 0.1667, 0.2429], ["C", 0.8333, 0.5, 0.2429], ["C", 0.0, 0.8333, 0.2429], ["C", 0.0, 0.3333, 0.2429], ["H", 0.1667, 0.6667, 0.2671], ["H", 0.3333, 0.0, 0.2671], ["H", 0.1667, 0.1667, 0.2671], ["H", 0.3333, 0.5, 0.2671], ["H", 0.5, 0.8333, 0.2671], ["H", 0.5, 0.3333, 0.2671], ["H", 0.6667, 0.6667, 0.2671], ["H", 0.8333, 0.0, 0.2671], ["H", 0.6667, 0.1667, 0.2671], ["H", 0.8333, 0.5, 0.2671], ["H", 0.0, 0.8333, 0.2671], ["H", 0.0, 0.3333, 0.2671], ["O", 0.9549, 0.7643, 0.7691], ["O", 0.2611, 0.7549, 0.8531], ["O", 0.1584, 0.8301, 0.6583], ["Zr", 0.535, 0.6116, 0.7973], ["O", 0.9904, 0.4859, 0.662], ["O", 0.1981, 0.6501, 0.7144], ["O", 0.4686, 0.0286, 0.8202], ["Zr", 0.3167, 0.837, 0.6879], ["O", 0.3369, 0.1654, 0.6569], ["O", 0.9745, 0.487, 0.9623], ["O", 0.5216, 0.5701, 0.8456], ["O", 0.7687, 0.0508, 0.753], ["O", 0.2556, 0.7619, 0.7761], ["La", 0.8387, 0.5797, 0.8075], ["O", 0.0136, 0.0592, 0.7769], ["O", 0.9223, 0.6369, 0.7124], ["O", 0.3431, 0.1704, 0.9638], ["O", 0.5027, 0.5054, 0.6573], ["O", 0.9805, 0.5118, 0.8421], ["O", 0.6896, 0.3065, 0.8423], ["O", 0.0326, 0.3238, 0.7281], ["O", 0.8512, 0.1798, 0.9609], ["O", 0.1796, 0.3369, 0.6595], ["O", 0.5876, 0.4249, 0.7067], ["La", 0.3076, 0.8447, 0.9282], ["Zr", 0.1467, 0.4641, 0.6941], ["O", 0.8315, 0.671, 0.9644], ["O", 0.4091, 0.2564, 0.8462], ["O", 0.8428, 0.1769, 0.6586], ["O", 0.6577, 0.8304, 0.9615], ["O", 0.9231, 0.2576, 0.8881], ["Zr", 0.0669, 0.7045, 0.8694], ["La", 0.4956, 0.1874, 0.7298], ["O", 0.1785, 0.886, 0.715], ["O", 0.1795, 0.1979, 0.9083], ["O", 0.834, 0.6634, 0.6604], ["Zr", 0.3608, 0.4065, 0.867], ["Zr", 0.4798, 0.9031, 0.8515], ["O", 0.7074, 0.0426, 0.8536], ["Zr", 0.5463, 0.2315, 0.8792], ["O", 0.9985, 0.9844, 0.6597], ["O", 0.6505, 0.2195, 0.7749], ["O", 0.1937, 0.4023, 0.8504], ["O", 0.8896, 0.7045, 0.8552], ["La", 0.2028, 0.2584, 0.7595], ["O", 0.3683, 0.1735, 0.7743], ["O", 0.5967, 0.456, 0.7945], ["O", 0.1629, 0.845, 0.9633], ["La", 0.0772, 0.4043, 0.924], ["O", 0.5284, 0.8134, 0.8978], ["O", 0.4894, 0.7717, 0.8173], ["O", 0.3449, 0.4954, 0.9106], ["O", 0.0077, 0.0064, 0.9635], ["Zr", 0.5077, 0.2345, 0.8071], ["O", 0.5029, 0.5004, 0.9629], ["Zr", 0.0885, 0.7073, 0.7482], ["O", 0.0459, 0.5983, 0.9067], ["O", 0.7572, 0.7683, 0.8061], ["La", 0.7367, 0.0366, 0.6964], ["O", 0.3151, 0.6665, 0.6609], ["O", 0.1866, 0.3367, 0.9639], ["O", 0.9721, 0.5085, 0.7702], ["O", 0.8491, 0.8635, 0.7165], ["O", 0.341, 0.6691, 0.9603], ["La", 0.7166, 0.0664, 0.9187], ["La", 0.7362, 0.8, 0.8619], ["Zr", 0.8482, 0.8831, 0.7654], ["O", 0.4849, 0.983, 0.6596], ["La", 0.5111, 0.914, 0.7731], ["Zr", 0.3427, 0.3199, 0.9374], ["Zr", 0.792, 0.4519, 0.6893], ["La", 0.8028, 0.5329, 0.9258], ["O", 0.1255, 0.8821, 0.8984], ["O", 0.3328, 0.4786, 0.709], ["O", 0.482, 0.348, 0.9033], ["Zr", 0.0447, 0.9928, 0.9203], ["O", 0.598, 0.7364, 0.7569], ["O", 0.7605, 0.2884, 0.717], ["O", 0.662, 0.3292, 0.6569], ["O", 0.5037, 0.0001, 0.9606], ["O", 0.6748, 0.6512, 0.9072], ["La", 0.1865, 0.557, 0.8121], ["Zr", 0.8624, 0.2669, 0.8464], ["O", 0.3279, 0.4799, 0.7861], ["O", 0.7029, 0.2901, 0.9095], ["Zr", 0.9956, 0.8369, 0.6891], ["O", 0.4615, 0.0237, 0.8888], ["Zr", 0.5324, 0.6771, 0.9299], ["O", 0.6596, 0.8295, 0.6616], ["O", 0.9394, 0.2783, 0.8035], ["La", 0.6012, 0.6545, 0.7027], ["O", 0.4818, 0.9491, 0.7194], ["Zr", 0.3538, 0.3268, 0.682], ["O", 0.8691, 0.9613, 0.9015], ["O", 0.2906, 0.2003, 0.7174], ["Zr", 0.8597, 0.2736, 0.7609]]}, "definitions": "The barrier for holes is the channel's valence edge less the insulator's, and that for electrons is the insulator's conduction edge less the channel's. By our own rule, the glass's valence edge passes over one filled level for every 20 anions, which in oxides usually puts it 0.2 to 0.7 eV under the highest, and with nitrogen can put it further. Its conduction edge passes over up to as many empty levels that are spread over fewer than ten atoms.", "run_times": ["r²SCAN and HSE06 on the channel's crystal (8 atoms): 8 s on 16 vCPUs (Intel Xeon).", "melt, quench and vibrations of the glass with PET-MAD, 6 runs (98 atoms): 708 to 824 s each on 4 vCPUs (Intel Xeon).", "r²SCAN relaxation of the glass in the DFT code, 6 runs (98 atoms): 171 to 575 s each on 16 vCPUs (AMD EPYC, Intel Xeon).", "levels of the glass in the DFT code, once with HSE06 and twice with dielectric-dependent PBE0, 6 runs (98 atoms): 228 to 655 s each on 16 vCPUs (AMD EPYC, Intel Xeon).", "melt and quench of the insulator on the channel with PET-MAD, 10 runs (264 atoms): 889 to 1,684 s each on 16 vCPUs (AMD EPYC, Intel Xeon).", "r²SCAN relaxation of the stack in the DFT code, 10 runs (360 atoms): 170 to 428 s each on 16 vCPUs (AMD EPYC, Intel Xeon)."]}